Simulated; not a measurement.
{"formula": "Ba2SrU3N8", "space_group": "R3m", "property": "effective masses", "method": {"name": "r²SCAN without spin–orbit coupling or phonons, as the bare bands' conductivity masses, averaged over each edge's carriers at 300 K", "program": "The DFT code and BoltzTraP2 26.3.1"}, "notes": ["A carrier's mass is the harmonic mean over directions.", "The distance to the next band is the least at one k-point, among the states within 0.1 eV of the edge.", "A density-of-states mass gives the effective density of states at 300 K, and can lie under the conductivity mass where a band isn't parabolic.", "In reality an actinide's 5f bands are much changed by spin–orbit coupling and by correlation, which are left out, so the figures for any edge that is made of them are only a rough guide.", "Coordinates of k are in the reciprocal axes of the conventional cell.", "The remaining notes are on the crystal's structure and ground state.", "In our tests against measurement, r²SCAN bound U₂N₃ too strongly, by 0.12 to 0.15 eV per atom, though it had UN's formation energy right.", "The gap in r²SCAN is typically 20 to 30% too narrow, by our tests.", "With spin–orbit coupling a gap in r²SCAN is usually too narrow, so it needn't be nearer the real one than the gap without."], "caution": "Some of these results are doubtful; see the notes after them.", "structure": {"cell": {"a": 7.031, "c": 18.783}, "sites": [["Ba", "3a", 0, 0, 0], ["Ba", "3a", 0, 0, 0.3812], ["Sr", "3a", 0, 0, 0.5997], ["U", "9b", 0.1667, 0.8333, 0.8333], ["N", "3a", 0, 0, 0.2244], ["N", "3a", 0, 0, 0.775], ["N", "9b", 0.1417, 0.8583, 0.1125], ["N", "9b", 0.1918, 0.8082, 0.5555]], "relaxed_in": "r²SCAN", "starting_structure": "a calculated one from the Alexandria database"}, "values": {"electron_mass_mₑ": 22, "electron_masses_by_direction_mₑ": {"in the ab plane": 21, "along c": 25}, "electron_density_of_states_mass_mₑ": 16, "effective_density_of_conduction_states_at_300_K_per_cm3": 1.7e+21, "conduction_bottom_at": "zone-boundary point k = (0, 0, 1.5)", "distance_to_the_next_conduction_band_eV": 0.01, "hole_mass_mₑ": 1.9, "hole_masses_by_direction_mₑ": {"in the ab plane": 2.0, "along c": 1.8}, "hole_density_of_states_mass_mₑ": 5.8, "effective_density_of_valence_states_at_300_K_per_cm3": 3.5e+20, "valence_top_at": "zone-boundary point k = (0, 0.5, 1)", "distance_to_the_next_valence_band_eV": 0.31}, "ground_state": {"method": "r²SCAN", "program": "dft", "energy_above_hull_meV_per_atom": 21, "magnetic_order": "none"}, "notes_on_the_results": {"on_the_method": {"known_error": "We have no test on bands as narrow as its electrons', whose masses depend strongly on the functional, and whose real carriers often hop as small polarons."}}, "run_times": {"this_property": ["r²SCAN single point with band energies, 2 runs (14 atoms, 50 k-points): 8 s (bands at 1 k-point) and 14 s (bands at 32 k-points) on 4 vCPUs (AMD EPYC).", "r²SCAN single point with band energies, 4 runs (14 atoms, 50 k-points): from 19 s (bands at 320 k-points) to 46 s (bands at 180 k-points) on 16 vCPUs, summing to 2.0 min.", "BoltzTraP2, band interpolation and Boltzmann transport (14 atoms, 10 bands, 355 irreducible k-points): 5 s on 4 vCPUs (Intel Xeon).", "Together these used 34 vCPU-minutes."]}}